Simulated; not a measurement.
{"formula": "BaPd4O8", "space_group": "R-3m", "property": "band gap", "method": {"name": "HSE06, without phonons or spin–orbit coupling", "program": "dft", "known_error": "In our one test on a magnet of a 4d or 5d metal HSE06's gap was about 2 eV wider than the measured one, and in 44 magnetic insulators of 3d metals it missed by 0.7 eV on average."}, "notes": ["Whether the gap is direct is judged in the zone of the magnetic cell, which is twice as large as the crystal's primitive cell and folds its bands.", "The remaining notes are on the crystal's structure and ground state.", "r²SCAN can choose the wrong magnetic order, or give one to a crystal that really has none."], "caution": "Some of these results are doubtful; see the notes after them.", "values": {"band_gap_eV": 1.38, "gap_type": "direct", "least_direct_gap_eV": 1.38}, "structure": {"cell": {"a": 6.203, "c": 19.089}, "sites": [["Ba", "3a", 0, 0, 0], ["Pd", "3b", 0, 0, 0.5], ["Pd", "9d", 0.5, 0, 0.5], ["O", "6c", 0, 0, 0.2181], ["O", "18h", 0.1544, 0.8456, 0.1121]], "relaxed_in": "r²SCAN", "starting_structure": "a calculated one from the Alexandria database"}, "ground_state": {"method": "r²SCAN", "program": "dft", "energy_above_hull_meV_per_atom": 83, "band_gap_eV": 0.17, "magnetic_order": "antiferromagnetic"}, "notes_on_the_results": {"notes": ["HSE06 can hold up moments and open a false gap in a compound of a 4d or 5d metal that is really a metal, as many ruthenates and molybdates are."]}, "run_times": {"this_property": ["HSE06 single point with band energies (26 atoms, 24 k-points, bands at 7 k-points, spin-polarised): 2.2 min on 16 vCPUs (Intel Xeon)."]}}